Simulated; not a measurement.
{"formula": "Rh2S3", "space_group": "Pbcn", "property": "the band gap in LAK, TASK, mTASK or HLE17, semilocal stand-ins for a hybrid", "method": {"name": "a meta-GGA made for gaps, starting from the crystal as relaxed in r²SCAN", "program": "VASP 6.6.1", "settings": {"functional": "HLE17"}, "run_in": "HLE17", "in_general": "Each meta-GGA is self-consistent on the ground state's structure and magnetic order, without spin–orbit coupling. In our tests against measured gaps, mean errors for s–p semiconductors and wide-gap insulators were: TASK +0.1 and −0.5 eV, mTASK +0.4 and +0.5, LAK −0.2 and −2.4, HLE17 −0.3 and −1.7, and r²SCAN −0.6 and −2.5. All were low for oxides with empty d shells, and TASK averaged −0.7 in oxides and fluorides. VASP gives the levels, and our own scripts find the band edges. Any check in GPAW calls Libxc through a wrapper of our own for LAK and HLE17, and makes some of its PAW files afresh.", "caveats": ["HLE17's authors scaled its exchange and correlation empirically, partly to match semiconductors' measured band gaps, and this crystal may have been among those used."]}, "structure": {"cell": {"a": 8.513, "b": 6.005, "c": 6.163}, "sites": [["Rh", "8d", 0.1064, 0.2487, 0.0327], ["S", "4c", 0, 0.548, 0.25], ["S", "8d", 0.1515, 0.1092, 0.3935]], "relaxed_in": "r²SCAN", "starting_structure": "a measured one from the Crystallography Open Database"}, "values": {"band_gap_in_HLE17_in_eV": 0.31, "excess_of_the_least_direct_gap_over_the_band_gap_in_HLE17_in_eV": 0}, "notes_on_the_results": {"notes": ["Band gap in HLE17, by VASP, on the structure that r²SCAN gave: 0.31 eV, direct, at Γ.", "Band gap in r²SCAN itself, by our DFT code in the ground state: 0.46 eV, direct, at Γ."]}, "run_times": {"this_calculation": ["VASP, HLE17 ground state and band-edge search (20 atoms, 72 k-points): 17 min on 16 vCPUs (Intel Xeon)."]}}